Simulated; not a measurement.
{"formula": "Ag3Ge5P6", "space_group": "I-43m", "property": "lattice thermal conductivity", "of": {"temperature_K": 300}, "method": {"name": "the phonons' Boltzmann equation with three-phonon, four-phonon and isotope scattering, and wave-like tunnelling between branches, on forces from r²SCAN", "program": "The DFT code, phono3py 4.13 and FourPhonon 1.3, with our own scripts for the force constants and the isotopes' scattering", "known_error": "In our test of r²SCAN near 300 K on 7 crystals with such strongly damped phonons, it was typically a factor of 1.4 from the measured value, and mostly too low. Our tests used an earlier version of our scripts."}, "notes": ["The conductivity is a mean over directions, for the perfect lattice as it is at 0 K, whether or not that survives to this temperature.", "The force constants were fitted to the forces in 46 randomly displaced supercells, with Born charges found by perturbation theory with r²SCAN.", "The strongest bonds set the cubic forces' share, which says little of a loosely held atom.", "The carriers' medians are weighted by the heat that each mode carries, and that of the free path needn't be the product of the other two. These medians follow whichever modes still carry the heat, so more scattering can raise them.", "Branches are counted from the lowest at each wavevector.", "The phonons' mesh has 125 wavevectors, and a listed mode's share of the heat is that of all its equivalent wavevectors together. The modes nearest Γ also stand for the longer waves that the mesh misses, so their shares, and those of the lowest frequencies, depend on the mesh. The four-phonon rates are sampled at random, so the lifetime and share of a mode that is scattered mostly that way can be far off.", "Tunnelling between branches is in the conductivity, and is left out of the shares of the heat and of the medians.", "The grains' walls are taken to scatter every phonon.", "Wavevectors q are in the reciprocal axes of the conventional cell."], "caution": "Some of these results are doubtful; see the notes after them.", "structure": {"cell": {"a": 10.358}, "sites": [["Ag", "12e", 0.1951, 0, 0], ["Ge", "8c", 0.2123, 0.2123, 0.2123], ["Ge", "12d", 0.25, 0.5, 0], ["P", "24g", 0.1284, 0.1284, 0.6391]], "relaxed_in": "r²SCAN", "starting_structure": "a measured one from the Crystallography Open Database"}, "values": {"conductivity_W_per_m_K": 0.72, "isotopically_pure_conductivity_W_per_m_K": 0.73, "conductivity_in_100_nm_grains_W_per_m_K": 0.69, "frequency_below_which_heat_is_carried_in_100_nm_grains_cm-1": {"50%": 63, "90%": 343}, "percent_of_heat_by_the_lowest_three_branches_in_100_nm_grains": 3, "lattice_thermal_diffusivity_mm2_per_s": 0.38, "isochoric_heat_capacity_MJ_per_m3_K": 1.88, "heat_carriers": {"median_free_path_nm": null, "median_speed_km_per_s": 1.3, "median_lifetime_ps": null, "percent_of_heat_capacity_that_carries_half_the_heat": null}, "frequency_below_which_heat_is_carried_cm-1": {"50%": 43, "90%": 343}, "percent_of_heat_by_frequency_cm-1": {"0 to 50": 51, "50 to 100": 15, "100 to 150": 10, "150 to 200": 3, "200 to 250": 0, "250 to 300": 0, "300 to 350": 12, "350 to 400": 9}, "percent_of_heat_by_branch": {"1": 2, "2": 0, "3": 1, "4": 15, "5": 12, "6": 20, "7 to 84": 49}, "modes_that_carry_the_most_heat": [{"branch": 6, "at": "q = (1/5, 1/5, 0)", "equivalent_wavevectors": 12, "frequency_cm-1": 41, "speed_km_per_s": 3.0, "lifetime_ps": null, "percent_of_heat": null}, {"branch": 4, "at": "q = (2/5, 1/5, 1/5)", "equivalent_wavevectors": 24, "frequency_cm-1": 37, "speed_km_per_s": 1.7, "lifetime_ps": null, "percent_of_heat": null}, {"branch": 5, "at": "q = (2/5, 1/5, 1/5)", "equivalent_wavevectors": 24, "frequency_cm-1": 38, "speed_km_per_s": 1.3, "lifetime_ps": null, "percent_of_heat": null}, {"branch": 5, "at": "q = (1/5, 1/5, 0)", "equivalent_wavevectors": 12, "frequency_cm-1": 28, "speed_km_per_s": 2.6, "lifetime_ps": null, "percent_of_heat": null}, {"branch": 4, "at": "q = (2/5, 2/5, 0)", "equivalent_wavevectors": 12, "frequency_cm-1": 38, "speed_km_per_s": 1.3, "lifetime_ps": null, "percent_of_heat": null}, {"branch": 1, "at": "q = (1/5, 1/5, 0)", "equivalent_wavevectors": 12, "frequency_cm-1": 20, "speed_km_per_s": 1.4, "lifetime_ps": null, "percent_of_heat": null}, {"branch": 7, "at": "q = (3/5, 1/5, 0)", "equivalent_wavevectors": 24, "frequency_cm-1": 66, "speed_km_per_s": 1.8, "lifetime_ps": null, "percent_of_heat": null}, {"branch": 12, "at": "q = (2/5, 1/5, 1/5)", "equivalent_wavevectors": 24, "frequency_cm-1": 82, "speed_km_per_s": 1.6, "lifetime_ps": null, "percent_of_heat": null}], "heat_capacity_weighted_anharmonic_linewidth_percent_of_frequency": 6.0, "that_linewidth_without_four_phonon_scattering_percent": 3.5, "cubic_forces_at_classical_thermal_displacements_percent_of_harmonic": 17, "four_phonon_percent_of_heat_carrying_phonons_scattering": 24, "tunnelling_percent_of_conductivity": 43}, "measured": ["Measured: thermal conductivity 1.2 W/(m K) (300 K, lattice part, approximate value).", "Measured: thermal conductivity 1.2 W/(m K) (300 K, approximate, described as mainly lattice part)."], "ground_state": {"method": "r²SCAN", "program": "dft", "energy_above_hull_meV_per_atom": 0, "magnetic_order": "none"}, "notes_on_the_results": {"notes": ["The isotopes' scattering is by Tamura's formula, with each atom's density of modes from our own sum over 11,904 wavevectors, in place of phono3py's widths. The Boltzmann equation's time includes two further solutions that were made as checks.", "The conductivity may not be converged, since the mesh of phonons has only 125 wavevectors.", "In a piezoelectric crystal single modes' lifetimes are sensitive to the dynamical quadrupoles, which are left out. So the listed modes have no lifetimes or shares of the heat, and only the speed is given for the carriers.", "The conductivity would be 50% higher without four-phonon scattering, and 2% higher in the relaxation-time approximation. The rise without four-phonon scattering is more than those collisions' share suggests, partly since it rests on modes with little other scattering, which are sampled coarsely.", "Our own correction for the longest sound waves, which phono3py's mesh samples poorly, gives 8% of the conductivity.", "Tunnelling isn't calculated again for the mean values without four-phonon scattering, with one isotope of each element and in grains, but is held at 0.31 W/(m K).", "By the fitted force constants, the lowest optical mode at Γ is 20 cm⁻¹, with 95% of its kinetic energy on Ag; and the lowest mode of the waves that double the cell, at N, is 23 cm⁻¹, with 94% of its kinetic energy on Ag. Under 40 cm⁻¹ the fit can be off by tens of cm⁻¹, and can hide a weak instability.", "At 300 K its phonons are strongly damped. Heat then also shifts their frequencies, which is left out, and can change the value by a third or more.", "A separate calculation of its harmonic spectrum, by frozen waves, found no imaginary mode at its own wavevectors.", "The remaining notes are on the crystal's structure and ground state.", "At its size, the gap in r²SCAN is typically 20 to 40% too narrow, by our tests, and can be under half the real one."]}, "run_times": {"this_property": ["Drawing of randomly displaced supercells: 2 s on 4 vCPUs (AMD EPYC).", "r²SCAN single point, 50 runs: from 16 s (84 atoms, 4 k-points) to 2.4 min (140 atoms, 12 k-points) on 16 vCPUs (AMD EPYC), summing to 34 min.", "r²SCAN DFPT permittivity and Born charges with their ground state (28 atoms, 5×5×5 k-mesh, further k-points of its own for the field's response): 3.6 min on 16 vCPUs (AMD EPYC).", "phono3py and FourPhonon, phonon Boltzmann transport with three-phonon scattering and randomly sampled four-phonon processes, after a fit of force constants to given forces (28 atoms, 125 three-phonon q-points): 1.8 min on 16 vCPUs (AMD EPYC).", "Together these used 10 vCPU-hours."]}}